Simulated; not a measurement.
{"formula": "C4H10CuN2O4", "space_group": "C2/m", "property": "relaxed structure and formation energy", "method": {"name": "r²SCAN+rVV10", "program": "dft", "known_error": "On molecular and organic crystals with hydrogen in our tests, none with a Hubbard U, it put 14 formation energies 0.1 eV per atom below their measured enthalpies, and made volumes 5% too small, on average. Its competing phases and elements may have used any of our builds. Put on one zero, their energies agreed within 0.13 meV per atom in nine of ten, but about one magnetic run in fifty ended in another state."}, "notes": ["The hull is built from a list of measured and predicted phases of these elements, in the same method. Most of those were relaxed by a learned potential and then loosely by DFT, which in a few left the potential's cell as it was.", "In our tests the cohesive energies of 22 transition metals missed by 0.4 eV per atom on average, and a compound carries its elements' errors in proportion.", "The formation energy leaves out zero-point energy, which matters with so much hydrogen, and in our tests those of compounds rich in N–H bonds lay 0.06 to 0.19 eV per atom below their measured enthalpies.", "An organic compound can lie far above the hull and still keep, since its bonds change only over high barriers.", "The groups are judged by their atoms' distances, and leave out bonds to metals.", "A label such as H1 counts that element's sites, in the structure's order.", "The formation energy is relative to N₂ molecules, H₂ molecules, fcc Cu, graphite and O₂ molecules.", "Our list of phases has no other structure of this formula, so none was compared.", "r²SCAN binds monovalent Cu in oxides too weakly against divalent Cu and the metal, by about 0.1 eV for each Cu atom in our test against measurement. So it makes Cu₂O unstable against CuO and Cu, though the real one is stable.", "Its gap is called direct or indirect in the zone of the magnetic cell, which is twice as large as the crystal's primitive cell and folds its bands.", "Without a U, the gap in r²SCAN+rVV10 of a compound with moments on an open d shell can be several times too narrow.", "r²SCAN+rVV10 can choose the wrong magnetic order, or give one to a crystal that really has none."], "values": {"formation_energy_eV_per_atom": -0.595, "energy_above_hull_meV_per_atom": 97, "cohesive_energy_eV_per_atom": 4.37, "band_gap_eV": 1.8, "gap_is_direct": true, "least_direct_gap_eV": 1.8, "density_g_per_cm3": 2.07, "volume_Å3_per_atom": 8.17, "magnetic_order": "antiferromagnetic", "kind_of_order_is_decided_in_this_method": true, "net_moment_μB_per_formula_unit": 0.0, "covalent_groups_of_non_metals_per_formula_unit": {"NH3": 2, "C4H4O4": 1}, "dimensions_of_bonding": 2, "is_polar": false, "nearest_neighbours_Å": {"N–H": 1.02, "H–C": 1.09, "C–O": 1.24, "N–Cu": 1.98}, "neighbours": {"N": "3 H at 1.02 Å and 1 Cu at 1.98 Å", "H1 and H2": "1 C at 1.09 Å", "H3, H4 and H5": "1 N at 1.02 Å, facing 1 O at 2.06 to 2.14 Å (N–H···O 156 to 175°)", "Cu": "2 N at 1.98 Å and 4 O (2 at 1.99 to 2.00 and 2 at 2.45 to 2.72 Å)", "C1 and C4": "2 H at 1.09 Å (103 to 105° apart) and 2 C at 1.51 to 1.52 Å (C–C–C 113 to 114°)", "C2 and C3": "2 O at 1.24 to 1.29 Å (122 to 123° apart) and 1 C at 1.51 to 1.52 Å", "O1": "1 C at 1.24 Å", "O2": "1 C at 1.29 Å and 1 Cu at 1.99 Å (C–O–Cu 123°)", "O3": "1 C at 1.25 Å and 1 Cu at 2.72 Å (C–O–Cu 75°)", "O4": "1 C at 1.28 Å and 2 Cu at 2.00 and 2.45 Å"}, "shortest_distances_of_other_pairs_Å": {"Cu–C": 2.69, "Cu–Cu": 3.55}, "lowest_mixture_of_other_formulas": [{"formula": "(NH4)2CO3·H2O", "space_group": "Pnma", "share_of_atoms": 0.809, "formation_energy_eV_per_atom": -0.855, "structure_is_from": "OQMD"}, {"formula": "C", "share_of_atoms": 0.143}, {"formula": "Cu", "share_of_atoms": 0.048}], "energy_above_that_mixture_meV_per_atom": 97}, "measured": ["Measured at an unlisted temperature: a = 13.761 Å, b = 7.374 Å, c = 8.709 Å and β = 124.52° (Jin et al., Acta Crystallographica E, 2008; COD 2217792). The relaxed volume is 5.7% smaller. In the measured cell, the relaxed fractional coordinates put every atom but H within 0.15 Å of its measured place, and every H within 0.27 Å. A measured place of H is often rough, above all where it was found with X-rays, which hardly see H and put it too near the atom that it is bonded to.", "Measured: volume 8.67 Å³/atom (293 K, diffraction)."], "structure": {"cell": {"a": 13.462, "b": 7.116, "c": 8.652, "beta": 124.09}, "sites": [["N", "8j", 0.1667, 0.2236, 0.1714], ["H", "8j", 0.0853, 0.3785, 0.6728], ["H", "8j", 0.109, 0.1207, 0.5517], ["H", "8j", 0.0884, 0.1721, 0.1467], ["H", "8j", 0.1813, 0.1582, 0.0809], ["H", "8j", 0.2311, 0.1774, 0.3026], ["Cu", "4i", 0.341, 0, 0.8554], ["C", "4i", 0.067, 0, 0.5719], ["C", "4i", 0.1002, 0, 0.7709], ["C", "4i", 0.4352, 0, 0.6519], ["C", "4i", 0.473, 0, 0.3962], ["O", "4i", 0.0208, 0, 0.8023], ["O", "4i", 0.2129, 0, 0.9034], ["O", "4i", 0.3256, 0, 0.5277], ["O", "4i", 0.478, 0, 0.8264]], "relaxed_in": "r²SCAN+rVV10", "before_relaxation": {"source": "a measured one from the Crystallography Open Database", "space_group": "C2/m", "cell": {"a": 13.761, "b": 7.374, "c": 8.709, "beta": 124.52}, "sites": [["N", "8j", 0.162, 0.2307, 0.1684], ["H", "8j", 0.0763, 0.3939, 0.6599], ["H", "8j", 0.0987, 0.1061, 0.548], ["H", "8j", 0.101, 0.1869, 0.1593], ["H", "8j", 0.1665, 0.1737, 0.0866], ["H", "8j", 0.2203, 0.1927, 0.2749], ["Cu", "4i", 0.3447, 0, 0.8548], ["C", "4i", 0.0663, 0, 0.5694], ["C", "4i", 0.1069, 0, 0.7718], ["C", "4i", 0.4363, 0, 0.651], ["C", "4i", 0.4735, 0, 0.3959], ["O", "4i", 0.033, 0, 0.8099], ["O", "4i", 0.2184, 0, 0.8984], ["O", "4i", 0.3291, 0, 0.5275], ["O", "4i", 0.4788, 0, 0.8255]]}}, "notes_on_the_results": {"notes": ["DFT reaches this structure both by itself and after a learned potential has taken the relaxation's first steps. No distortion of lower symmetry was looked for, except any that an order of spins or orbitals brings, so the crystal may be unstable against one.", "Its volume ends 6% smaller than in the measured structure from which it began. The calculation leaves out thermal and zero-point expansion.", "Through its 2 N and 4 O, Cu shares an edge with 1 Cu. That count leaves out C.", "The strongest bonds, judged by their lengths, form layers, and the shortest contact between those is H–O at 2.06 Å. Between atoms other than H it is N–O at 3.04 Å.", "The relaxed crystal is itself among the listed phases, and the Materials Project or the COD lists a sample in its space group."]}, "run_times": {"relaxation_and_ground_state": ["The learned potential PET-MAD, first guess at the structure, which DFT may not use (42 atoms): 17 s on 4 vCPUs (AMD EPYC).", "r²SCAN+rVV10 single point, 16 runs: from 7 s (42 atoms, 24 k-points, light settings) to 16 s (84 atoms, 18 k-points, spin-polarised, light settings) on 16 vCPUs (AMD EPYC), summing to 3.0 min.", "r²SCAN+rVV10 relaxation, 6 runs (spin-polarised): from 18 s (42 atoms, 24 k-points, 9 steps) to 87 s (84 atoms, 64 k-points, 2 steps) on 16 vCPUs (AMD EPYC), summing to 3.4 min.", "r²SCAN+rVV10 single point with band energies, 2 runs (84 atoms, 64 k-points, spin-polarised): 52 s (bands at 7 k-points) and 98 s (bands at 64 k-points) on 16 vCPUs (AMD EPYC).", "Together these used 2.4 vCPU-hours."]}}